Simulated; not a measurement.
{"formula": "Sb2Se2S", "space_group": "R-3m", "property": "Seebeck coefficient against doping and temperature", "of": {"carriers": "electrons"}, "method": {"name": "Boltzmann equation at a constant relaxation time, on HSE06's bands with spin–orbit coupling, as our own script fitted them to its levels and r²SCAN's", "program": "The DFT code and BoltzTraP2 26.3.1", "known_error": "In our tests on five undoped semimetals at 300 K, it had the wrong sign in two, and missed the measured coefficients by 8 to 79 μV/K, while it gave another, Fe₂VAl, a false gap of about 1 eV. In later tests with the DFT code on ScAs and WSi₂, whose bands overlap by over 1 eV, it had the right signs, and missed their small coefficients by up to 7 μV/K. In our tests on 16 doped crystals with gaps under 1 eV in r²SCAN, it missed 66 measured coefficients by 20 μV/K in the median, and nine in ten by under 70. Our checks add no k-points between the lines that a note describes, so a value can occasionally be off by several times what they show, above all where many bands cross near an edge, as in a supercell."}, "notes": ["The undoped values hang on the gap, and the coefficient above all on the assumption that electrons and holes have the same relaxation time. At 300 K they hold only for a perfect crystal, since a real one's defects can outnumber so few carriers.", "Each mass is that of one parabolic band with as many electrons and the same conductivity or Seebeck coefficient. Those are of the electrons alone, and count the undoped crystal's own among them.", "The values without an axis are for grains of all orientations side by side.", "While one sign of carrier conducts, the coefficient depends on how the relaxation time changes with energy, and not on its length. The second set of values has scattering in proportion to the density of states, which in doped crystals missed measurements by more, nearly always falling short, and sometimes had the wrong sign.", "Doping only moves the Fermi level in the static crystal's bands, which is crude at 10²¹ per cm³. Phonon drag and polarons are left out, and whether the crystal can be so doped or so heated isn't calculated.", "The remaining notes are on the crystal's structure and ground state.", "With spin–orbit coupling a gap in r²SCAN+rVV10 is usually too narrow, so it needn't be nearer the real one than the gap without."], "caution": "Some of these results are doubtful; see the notes after them.", "structure": {"cell": {"a": 3.984, "c": 28.56}, "sites": [["Sb", "6c", 0, 0, 0.395], ["Se", "6c", 0, 0, 0.2169], ["S", "3a", 0, 0, 0]], "relaxed_in": "r²SCAN+rVV10", "starting_structure": "a calculated one from the Alexandria database"}, "values": {"net_doping_per_cm3": [1e+18, 1e+19, 1e+20, 1e+21], "seebeck_coefficient_microvolt_per_K": {"300 K": [-222, -91, -43, null], "600 K": [-175, -171, -83, null], "900 K": [-40, -185, -124, null]}, "seebeck_coefficient_with_scattering_by_density_of_states_microvolt_per_K": {"300 K": [-152, -32, 0, null], "600 K": [-146, -81, -8, null], "900 K": [-87, -103, -23, null]}, "seebeck_coefficient_by_axis_microvolt_per_K": {"a": {"300 K": [-229, -96, -45, null], "600 K": [-200, -178, -87, null], "900 K": [-74, -201, -127, null]}, "c": {"300 K": [-202, -71, -21, null], "600 K": [-84, -133, -45, null], "900 K": [89, -101, -93, null]}}, "conductivity_over_relaxation_time_1e18_per_ohm_m_s": {"300 K": [0.21, 1.6, 10, null], "600 K": [0.28, 1.4, 9.7, null], "900 K": [0.83, 1.5, 9.1, null]}, "conductivity_over_relaxation_time_by_axis_1e18_per_ohm_m_s": {"a": {"300 K": [0.24, 2.0, 14, null], "600 K": [0.32, 1.8, 13, null], "900 K": [0.99, 1.8, 12, null]}, "c": {"300 K": [0.15, 0.91, 3.1, null], "600 K": [0.18, 0.74, 2.8, null], "900 K": [0.52, 0.69, 2.7, null]}}, "undoped_seebeck_coefficient_microvolt_per_K": {"300 K": -57, "600 K": -29, "900 K": -2}, "undoped_seebeck_coefficient_with_scattering_by_density_of_states_microvolt_per_K": {"300 K": -127, "600 K": -84, "900 K": -75}, "undoped_seebeck_coefficient_by_axis_microvolt_per_K": {"a": {"300 K": -107, "600 K": -64, "900 K": -37}, "c": {"300 K": 59, "600 K": 75, "900 K": 124}}, "undoped_conductivity_over_relaxation_time_1e18_per_ohm_m_s": {"300 K": 0.013, "600 K": 0.22, "900 K": 0.81}, "undoped_conductivity_over_relaxation_time_by_axis_1e18_per_ohm_m_s": {"a": {"300 K": 0.014, "600 K": 0.24, "900 K": 0.95}, "c": {"300 K": 0.012, "600 K": 0.16, "900 K": 0.52}}, "undoped_carriers_of_each_sign_per_cm3": {"300 K": 3.4e+16, "600 K": 7.5e+17, "900 K": 3.6e+18}, "fermi_level_above_the_conduction_band_bottom_eV": {"300 K": [0.01, 0.12, 0.34, null], "600 K": [-0.04, 0.08, 0.33, null], "900 K": [-0.05, 0.04, 0.3, null]}, "conductivity_mass_in_electron_masses": {"300 K": [0.14, 0.17, 0.28, null], "600 K": [0.17, 0.2, 0.29, null], "900 K": [0.22, 0.23, 0.31, null]}, "seebeck_mass_in_electron_masses": {"300 K": [0.12, 0.15, 0.31, null], "600 K": [0.15, 0.18, 0.31, null], "900 K": [0.2, 0.22, 0.34, null]}, "highest_power_factor_over_relaxation_time_1e10_W_per_m_K2_s": {"300 K": 2.0, "600 K": 7.1, "900 K": 20}, "doping_at_that_power_factor_per_cm3": {"300 K": 2e+20, "600 K": 3e+20, "900 K": 3e+20}, "seebeck_coefficient_at_that_power_factor_microvolt_per_K": {"300 K": -36, "600 K": -57, "900 K": -93}, "with_a_coefficient_of_at_least_100_microvolt_per_K": {"highest_power_factor_over_relaxation_time_1e10_W_per_m_K2_s": {"300 K": 1.3, "600 K": 5.9, "900 K": 17}, "doping_at_that_power_factor_per_cm3": {"300 K": 8e+18, "600 K": 5e+19, "900 K": 2e+20}, "seebeck_coefficient_at_that_power_factor_microvolt_per_K": {"300 K": -100, "600 K": -101, "900 K": -101}}, "gap_of_these_bands_eV": 0.18}, "ground_state": {"method": "r²SCAN+rVV10", "program": "dft", "energy_above_hull_meV_per_atom": 24, "magnetic_order": "none"}, "notes_on_the_results": {"notes": ["The bands are r²SCAN's, corrected by a fit to HSE06's own levels at 48 k-points. Near the edges the fit misses a point that is left out of it by about 4 meV, on average.", "The bands have a gap of 0.18 eV, against a gap of 0.03 eV in r²SCAN with spin–orbit coupling.", "Within 0.3 eV of their bottom, the conduction bands have minima at Γ (one valley).", "The sums count the calculated bands' states within 1.2 eV of the band edges, with BoltzTraP2's limit on the Fermi function's argument (fd._FD_XMAX) set to 60. For the second set, our script finds the mean squared velocity at each energy in bins of 0.005 meV, on up to eight randomly shifted k-meshes.", "BoltzTraP2 interpolated the bands from 525 k-points that symmetry leaves distinct, and misses further points near the edges by about 1 meV. The crystal's lattice planes lie up to 9.5 Å apart, so each k-point near a band edge was put on a line of 16 across the zone, at right angles to those planes. As a check, the sums were repeated with lines of half as many, and with a Fourier series that is smoother from one line to the next, and on a coarser mesh of the interpolated bands, each time with other random shifts. That changes the given tables of Seebeck coefficients and conductivities by 3% or less, with a coefficient's size taken as at least 86 μV/K and at most 500.", "The undoped crystal's own electrons and holes change the coefficient by 10 μV/K or more up to 10¹⁸ per cm³ at 600 K and up to 10¹⁹ at 900 K, and the second set's often at heavier doping and lower temperature too. Those values hang on the gap, and on giving electrons and holes the same relaxation time.", "A null Seebeck coefficient at one doping is where the Fermi level would lie over 0.5 eV beyond the gap, which wasn't calculated.", "The highest power factor is sought among the dopings of 10¹⁷ to 10²¹ per cm³ that give the coefficient the carriers' own sign, and leave the Fermi level within 0.5 eV of the gap. At 600 and 900 K it is still rising at one of those limits. At 300, 600 and 900 K its coefficient is under 100 μV/K in size, so the carriers' own conduction of heat would leave a poor thermoelectric.", "The remaining notes are on the crystal's structure and ground state.", "Learned potentials relaxed some other structures of this formula and put them higher, and DFT didn't calculate them, so one may still be lower.", "In r²SCAN+rVV10, a gap as narrow as this crystal's is often half the real one, or less."]}, "run_times": {"this_property": ["r²SCAN single point, 2 runs (5 atoms): 4 s (100 k-points) and 23 s (392 k-points) on 4 vCPUs.", "r²SCAN single point with band energies, 3 runs (5 atoms, 242 k-points): from 4 s (bands at 3 k-points) to 11 s (bands at 104 k-points) on 4 vCPUs (Intel Xeon), summing to 24 s.", "r²SCAN+SOC single point with band energies, 5 runs (5 atoms, 169 k-points): from 6 s (bands at 48 k-points) to 20 s (bands at 146 k-points) on 16 vCPUs, summing to 70 s.", "r²SCAN+SOC single point with band energies, 4 runs (5 atoms, 169 k-points): from 6 s (bands at 9 k-points) to 18 s (bands at 3 k-points) on 4 vCPUs, summing to 44 s.", "Gaussian-process model of a hybrid's correction to the bands, 3 runs: 1 to 2 s each on 4 vCPUs (AMD EPYC), summing to 5 s.", "HSE06+SOC single point with band energies, 2 runs (5 atoms, 49 k-points, light settings): 38 s (bands at 22 k-points) and 44 s (bands at 18 k-points) on 16 vCPUs (AMD EPYC).", "BoltzTraP2, band interpolation and Boltzmann transport, 4 runs (5 atoms, 4 bands): from 20 s to 48 s (both of those: 525 irreducible k-points) on 4 vCPUs (AMD EPYC), summing to 2.1 min.", "BoltzTraP2, band interpolation and search for valleys (5 atoms, 4 bands, 94 irreducible k-points): 14 s on 4 vCPUs (AMD EPYC).", "Together these used 57 vCPU-minutes."]}}